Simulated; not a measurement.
{"formula": "Ti4CN3", "space_group": "P2/c", "property": "surface energy and work function", "of": {"face": "(0 1 0)", "termination": "Ti2N2, with Ti2CN at 1.50 Å beneath it as cut"}, "method": {"name": "r²SCAN on a slab", "program": "dft", "known_error": "In our r²SCAN tests, work functions were 0.2 eV too low on average and up to 0.7 (37 faces of 16 crystals), and five elements' mean surface energies within 21% of measurement; compounds' are untested."}, "notes": ["The surface stress is rough: in our test on one face of a metal, it went from 0.8 to 1.9 N/m with the mesh and the thickness.", "The cut breaks 46.8 Ti–Ti (3.00 to 3.06 Å) and 31.2 Ti–N (2.12 to 2.15 Å) bonds per nm², for the two new faces together.", "The slab is bare and stoichiometric. A learned potential (PET-OMat) chose its cut and starting positions, from which r²SCAN relaxed it. A reconstruction may have been missed, and no other thickness was tried."], "structure": {"cell": {"a": 5.219, "b": 6.016, "c": 5.211, "beta": 109.49}, "sites": [["Ti", "4g", 0.244, 0.1228, 0.0018], ["Ti", "4g", 0.2511, 0.3716, 0.4928], ["C", "2e", 0, 0.1259, 0.25], ["N", "2e", 0, 0.623, 0.25], ["N", "2f", 0.5, 0.3764, 0.25], ["N", "2f", 0.5, 0.8731, 0.25]], "relaxed_in": "r²SCAN", "starting_structure": "a calculated one from the Alexandria database", "slab": {"atoms": 32, "thickness_A": 12.0, "surface_cell": {"a": 5.21, "b": 5.22, "gamma": 109.5}}}, "values": {"surface_energy_J_per_m2": 2.96, "work_function_eV": 2.93, "tensile_surface_stress_averaged_over_directions_N_per_m": 1.3, "outer_atoms_move_out_from_slab_middle_A": {"Ti": -0.14, "N": -0.07}}, "ground_state": {"method": "r²SCAN", "program": "dft", "energy_above_hull_meV_per_atom": 0, "magnetic_order": "none"}, "run_times": {"this_property": ["The learned potential PET-OMat, first guess at the structure, which DFT may not use (16 atoms): 11 s on 4 vCPUs (AMD EPYC).", "The learned potential PET-OMat, screening and relaxations of candidate slabs, 3 runs (at most 112 atoms): from 45 s (1 face) to 2.8 min (15 faces) on 16 vCPUs (AMD EPYC), summing to 4.5 min.", "r²SCAN relaxation in a fixed cell, 3 runs (cell with vacuum, 5 steps): from 26 s (32 atoms, 49 k-points) to 94 s (80 atoms, 25 k-points) on 16 vCPUs (AMD EPYC), summing to 2.9 min.", "r²SCAN single point, 6 runs: from 21 s (16 atoms, 1,296 k-points) to 1.7 min (80 atoms, 49 k-points, cell with vacuum) on 16 vCPUs (AMD EPYC), summing to 5.0 min.", "Together these used 3.3 vCPU-hours.", "These runs were for 3 cuts of its faces together."]}}